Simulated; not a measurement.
{"formula": "Al4GeO8", "space_group": "C2/m", "property": "point defect", "of": {"defect": "interstitial Al"}, "method": {"name": "r²SCAN supercell at one k-point, searched from several starting structures in PBEsol, corrected for its size, and set against HSE06's band edges", "program": "VASP 6.6.1, with our DFT code for the band edges and the permittivity, and pydefect 0.10.1 for the correction"}, "notes": ["Charges from +3 to −1 were calculated, in a supercell of 104 atoms whose images lie 10.8 Å apart. There, at one mean-value k-point, away from Γ, VASP relaxed twelve defect structures with PBEsol, and then, with r²SCAN, the best at each charge that the defect held. A relaxation stops, often at its first step in the second functional, once it is predicted to gain under 4 meV more in the first or 8 meV in the second, and that gain is counted. One that runs out of steps may have up to 50 meV left. The size correction (after Kumagai and Oba) uses a static permittivity of 7.5 to 9.0 by axis.", "The remaining notes are on the crystal's structure and ground state.", "The gap in r²SCAN is typically 20 to 30% too narrow, by our tests."], "caution": "Some of these results are doubtful; see the notes after them.", "values": {"host_band_gap_eV": 5.95, "stable_charges": null, "transition_levels": [{"charges": "+3/+1", "above_valence_band_eV": null, "below_conduction_band_eV": null}, {"charges": "+1/0", "above_valence_band_eV": null, "below_conduction_band_eV": null}, {"charges": "0/-1", "above_valence_band_eV": 5.52, "below_conduction_band_eV": 0.43}], "formation_energy_with_fermi_level_at_valence_band_top_eV": {"+3": -4.82, "+2": -0.37, "+1": null, "0": 7.59, "-1": 13.11}, "formation_energy_with_fermi_level_in_mid_gap_eV": 4.1, "growth_for_these_energies": {"favours_the_defect": "most", "chemical_potentials_from_elements_at_0_K_eV": {"Al": -4.11}, "in_equilibrium_with": ["the phases into which the crystal would decompose, in its place", "elemental Ge", "solid Al₂O₃ from the Materials Project", "solid Al₂GeO₅ (structure by analogy)"]}, "opposite_growth": {"chemical_potentials_from_elements_at_0_K_eV": {"Al": -6.62}, "in_equilibrium_with": ["the phases into which the crystal would decompose, in its place", "O₂ gas at 1000 K and 1 bar", "solid Al₂O₃ from the Materials Project"], "adds_to_formation_energy_eV": 2.51}, "unpaired_electrons": {"+3": 0, "+1": 0, "0": 1, "-1": 0}, "capture_of_a_carrier": {"charge_before": 2, "captures": "hole", "zero_phonon_line_eV": 4.45, "relaxation_energy_eV": 2.44, "mean_phonon_energy_meV": null, "huang_rhys_factor": null, "classical_barrier_to_nonradiative_capture_eV": null, "emission_peak_if_radiative_eV": 2.01, "emission_width_at_300_K_eV": 0.99}}, "structure": {"cell": {"a": 11.731, "b": 2.911, "c": 9.144, "beta": 124.61}, "sites": [["Al", "4i", 0.2396, 0, 0.6357], ["Al", "4i", 0.4622, 0, 0.2856], ["Ge", "2a", 0, 0, 0], ["O", "4i", 0.1072, 0, 0.69], ["O", "4i", 0.1651, 0, 0.2205], ["O", "4i", 0.3557, 0, 0.5403], ["O", "4i", 0.4386, 0, 0.0773]], "relaxed_in": "r²SCAN", "starting_structure": "a calculated one, made by putting other elements into a structure from the Materials Project or the Crystallography Open Database and relaxing it with the learned potential PET-OMat"}, "ground_state": {"method": "r²SCAN", "program": "our DFT code", "energy_above_hull_meV_per_atom": 16, "magnetic_order": "none"}, "notes_on_the_results": {"notes": ["Aligned by the mean electrostatic potential, HSE06's valence-band top lies 0.92 eV below r²SCAN's, and its conduction-band bottom 0.23 eV above r²SCAN's, whose gap is 4.79 eV with the supercell's settings. Unless it is said below, a deep level stays put while those edges move, so its depth changes by that edge's shift.", "At a charge of +3, it has 4 O at 1.79 to 1.86 Å, and 2 Al atoms have moved 1.7 Å away from it. At a charge of 0, with one unpaired electron and 44% of the atoms' spin on one Al, it has 3 O at 1.75 to 1.83 Å, and one Ge atom has moved 1.0 Å away from it. At a charge of −1, it has 3 O at 1.81 to 1.90 Å, and one Ge atom has moved 1.0 Å away from it.", "At a charge of +1 it or the atoms near it can rearrange, but the best such structure that was found misses being stable by 0.53 eV where it comes nearest: it has 3 O at 1.93 to 1.98 Å.", "These energies put the crystal 16 meV per atom above its competing phases of other formulas, which is within the functional's error, so it is taken as level with them, which narrows the chemical potentials' range or fixes them. From its element at 0 K, whatever else that would form, it costs 4.11 eV less.", "At a charge of +2 the defect can capture a hole from the valence-band top, which frees 4.45 eV. The atoms then rearrange, by 23.2 amu^½ Å in mass-weighted distance, and give 2.44 eV to phonons, so the emission peaks at 2.01 eV. Of that relaxation, 0.99 eV is the correction for the cell's size, mostly for the ions' polarisation beyond it. The motion and its forces are only those within the cell. An atom moves by 1.5 Å or more, so that distance is too long if a like site lies nearer. By the forces that set off that motion, the phonons' mean energy is 59 meV, and so the Huang–Rhys factor is 41. That makes the band 0.90 eV wide at half its height in the cold, and 0.99 eV at 300 K. The two states' parabolas cross 0.42 eV up, which is the classical barrier to capture without light. Any error in HSE06's gap passes into these energies. This capture is at the level (+3/+2), 4.45 eV above the valence-band top and 1.50 eV below the conduction-band bottom. That isn't among the levels above, since the state at a charge of +2 misses being stable by 0.31 eV where it comes nearest. In that state, with one unpaired electron and 47% of the atoms' spin on one Al, it has 3 O at 1.87 to 1.91 Å. One pair of parabolas doesn't describe so long a move, so the phonons' energy, the Huang–Rhys factor and the barrier can't be trusted. The hole is taken from its band's edge, though by this method it first traps itself in this crystal, by 0.87 eV, which would lower the zero-phonon line by as much. In our tests in GaN, this method's emission peaks were 0.15 to 0.9 eV too low.", "The closed shell at a charge of +1 came out unstable beside a stable open one, from whose structure it wasn't started. So a lower form or spin of it may have been missed, and its energy and levels aren't settled.", "These numbers aren't settled, and are only for information. The charges that came out stable are +3, 0 and −1. With the Fermi level at the valence-band top, the formation energy came out at 3.99 eV at a charge of +1. Counted from the valence-band top, the runs put the level (+3/0) at 4.14 eV.", "O₂ is taken as no richer than at 1000 K and 1 bar, and all else is at 0 K. With the Fermi level less than 1.61 eV above the valence-band top its energy is below zero, so it would form until it had pushed the Fermi level back.", "The size correction reaches 2.0 eV, so the energy at a charge of +3 is less sure. By this method, the last electron at a charge of −1 is bound hardly more deeply, if at all, than one that traps itself in the perfect crystal, which gains perhaps 0.29 eV with its self-interaction avoided. So it may belong or pass to the host, and that charge may not be stable. Each charge's spin was chosen at a k-point that splits degenerate levels, and in PBEsol unless another came close there, so a higher one may be the true one. Only its likeliest places were calculated, so a lower one may have been missed. Only the nearest neighbours are listed, so longer bonds may be left out. HSE06 often makes so wide a gap too narrow, by a few tenths of an eV or, in the widest, by over 2 eV, so levels may lie further from one edge or both than is given, and one just inside the true gap may be missed. The edges' error also passes into the formation energies of charged states, and of those with a shallow or localised carrier."], "on_the_method": {"known_error": "This sort of defect wasn't checked systematically, but donors' levels deeper than 0.1 eV were 0.4 eV from measured ones on average, and anion vacancies' 0.6 eV; formation energies were 0.5 eV off for Schottky and Frenkel pairs, nearly all in halides, and a like calculation of neutral oxygen vacancies was 0.8 eV off."}}, "run_times": {"this_property": ["Our DFT code, r²SCAN single point (13 atoms, 80 k-points): 5 s on 4 vCPUs (Intel Xeon).", "Our DFT code, HSE06 single point with band energies (13 atoms, 48 k-points, bands at 1 k-point): 23 s on 16 vCPUs (Intel Xeon).", "Our DFT code, r²SCAN single point with band energies (13 atoms, 144 k-points, bands at 4 k-points): 9 s on 4 vCPUs (Intel Xeon Platinum 8488C).", "Our DFT code, r²SCAN DFPT Γ-point phonons, permittivity and Born charges with their ground state (13 atoms, 80 k-points, further k-points of its own for the field's response): 13 s on 16 vCPUs (AMD EPYC).", "pydefect, finite-size charge corrections, 16 runs: 2 s each on 4 vCPUs, summing to 32 s.", "Its runs, timed or not, include those on the perfect crystal, and any on an element, but not those behind its hull of competing phases."]}}